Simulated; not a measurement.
{"series": "Core levels after adsorption of Ru(EtCp)2 on metals with adsorbed O", "what_changes": "the metal, with its usual cover of O", "about": "These values are gathered from the members' own records, and the series may have further members that aren't given here. A pair of members is compared in the methods that have both. The methods disagree on it if two put it in opposite orders, each by more than any stated margin, and it's otherwise too close to tell if one is within that margin. Signs are counted likewise. A percentage is null where the mean size is within the margin. Agreement between methods doesn't show that they're right.", "quantities": [{"quantity": "Ru 3d5/2 binding energy from the Fermi level, in eV", "methods_and_checks": ["Plane-wave PAW DFT in VASP 6.6.1, as the difference of total energies with and without a core hole, corrected on a surface for the hole's periodic images. Each functional takes the same structure, which r²SCAN+rVV10 in our DFT code relaxed, mostly from a learned potential's proposal. Each element's binding energies are tied to one measured line, so the functionals' agreement on their size shows little, and it's their changes between members that test them. The runs have a frozen core, and on our test molecules r²SCAN's 2p shifts of Al, Si, P and S were on average 6 to 7% larger than all-electron PySCF's, by up to 0.6 eV, and some metals' were off by as large a share or more. A small shift whose initial- and final-state parts nearly cancel can be off by a larger one. A member with unlike atoms of an element gives the sort that its note names. Unless the quantity names an element, that atom can be of another element from one member to the next, as the one that binds comes first. Outside metals each face has its own zero, its vacuum level, so a change of binding energy between faces includes that of their potentials, and spectra wouldn't show it as it stands. Members can differ in their site and coverage, and their own records have the known errors."], "members": [{"member": "Ru(0001), with a quarter layer of O in hcp hollows (2×2)", "note": "3d5/2 of Ru in Ru(EtCp)2, bonded to 10 C; its sort is unchecked against measurements", "r²SCAN": 280.14, "RPBE": 280.11, "PBEsol": 280.0}, {"member": "Ir(111), with a quarter layer of O in fcc hollows (2×2)", "note": "3d5/2 of Ru in Ru(EtCp)2, bonded to H and 10 C; its own record has a doubt; its sort is unchecked against measurements", "r²SCAN": 280.69, "RPBE": 280.66, "PBEsol": 280.56}], "agreement": {"margin": 0.1, "all methods": {"on_each_member's_sign": {"agree": 2, "disagree": 0}, "on_each_pair's_order": {"agree": 1, "disagree": 0}}, "RPBE against r²SCAN": {"on_each_member's_sign": {"agree": 2, "disagree": 0}, "on_each_pair's_order": {"agree": 1, "disagree": 0}, "mean_difference": -0.03, "mean_absolute_difference_as_percent_of_the_mean_size": 0.0, "mean_absolute_difference_in_changes_between_members_as_percent_of_their_mean_size": 0.0}, "PBEsol against r²SCAN": {"on_each_member's_sign": {"agree": 2, "disagree": 0}, "on_each_pair's_order": {"agree": 1, "disagree": 0}, "mean_difference": -0.135, "mean_absolute_difference_as_percent_of_the_mean_size": 0.0, "mean_absolute_difference_in_changes_between_members_as_percent_of_their_mean_size": 1.8}}}, {"quantity": "shift from free Ru(EtCp)2's Ru bonded to 10 C, in eV", "methods_and_checks": ["Plane-wave PAW DFT in VASP 6.6.1, as the difference of total energies with and without a core hole, corrected on a surface for the hole's periodic images. Each functional takes the same structure, which r²SCAN+rVV10 in our DFT code relaxed, mostly from a learned potential's proposal. Each element's binding energies are tied to one measured line, so the functionals' agreement on their size shows little, and it's their changes between members that test them. The runs have a frozen core, and on our test molecules r²SCAN's 2p shifts of Al, Si, P and S were on average 6 to 7% larger than all-electron PySCF's, by up to 0.6 eV, and some metals' were off by as large a share or more. A small shift whose initial- and final-state parts nearly cancel can be off by a larger one. A member with unlike atoms of an element gives the sort that its note names. Unless the quantity names an element, that atom can be of another element from one member to the next, as the one that binds comes first. Outside metals each face has its own zero, its vacuum level, so a change of binding energy between faces includes that of their potentials, and spectra wouldn't show it as it stands. Members can differ in their site and coverage, and their own records have the known errors."], "members": [{"member": "Ru(0001), with a quarter layer of O in hcp hollows (2×2)", "note": "3d5/2 of Ru in Ru(EtCp)2, bonded to 10 C; counted from free Ru(EtCp)2's Ru bonded to 10 C; its sort is unchecked against measurements", "r²SCAN": -0.13, "RPBE": -0.24, "PBEsol": -0.12}, {"member": "Ir(111), with a quarter layer of O in fcc hollows (2×2)", "note": "3d5/2 of Ru in Ru(EtCp)2, bonded to H and 10 C; counted from free Ru(EtCp)2's Ru bonded to 10 C; its own record has a doubt; its sort is unchecked against measurements", "r²SCAN": 0.92, "RPBE": 0.76, "PBEsol": 0.87}], "agreement": {"margin": 0.1, "all methods": {"on_each_member's_sign": {"agree": 2, "disagree": 0}, "on_each_pair's_order": {"agree": 1, "disagree": 0}}, "RPBE against r²SCAN": {"on_each_member's_sign": {"agree": 2, "disagree": 0}, "on_each_pair's_order": {"agree": 1, "disagree": 0}, "mean_difference": -0.135, "mean_absolute_difference_as_percent_of_the_mean_size": 25.7, "mean_absolute_difference_in_changes_between_members_as_percent_of_their_mean_size": 4.8}, "PBEsol against r²SCAN": {"on_each_member's_sign": {"agree": 2, "disagree": 0}, "on_each_pair's_order": {"agree": 1, "disagree": 0}, "mean_difference": -0.02, "mean_absolute_difference_as_percent_of_the_mean_size": 5.7, "mean_absolute_difference_in_changes_between_members_as_percent_of_their_mean_size": 5.7}}}, {"quantity": "C 1s binding energy from the Fermi level, in eV", "methods_and_checks": ["Plane-wave PAW DFT in VASP 6.6.1, as the difference of total energies with and without a core hole, corrected on a surface for the hole's periodic images. Each functional takes the same structure, which r²SCAN+rVV10 in our DFT code relaxed, mostly from a learned potential's proposal. Each element's binding energies are tied to one measured line, so the functionals' agreement on their size shows little, and it's their changes between members that test them. The runs have a frozen core, and on our test molecules r²SCAN's 2p shifts of Al, Si, P and S were on average 6 to 7% larger than all-electron PySCF's, by up to 0.6 eV, and some metals' were off by as large a share or more. A small shift whose initial- and final-state parts nearly cancel can be off by a larger one. A member with unlike atoms of an element gives the sort that its note names. Unless the quantity names an element, that atom can be of another element from one member to the next, as the one that binds comes first. Outside metals each face has its own zero, its vacuum level, so a change of binding energy between faces includes that of their potentials, and spectra wouldn't show it as it stands. Members can differ in their site and coverage, and their own records have the known errors."], "members": [{"member": "Ru(0001), with a quarter layer of O in hcp hollows (2×2)", "note": "1s of C in Ru(EtCp)2, bonded to H, 2 C and Ru, and to Ru of the surface; its sort is unchecked against measurements", "r²SCAN": 284.45, "RPBE": 284.5, "PBEsol": 284.56}, {"member": "Ir(111), with a quarter layer of O in fcc hollows (2×2)", "note": "1s of C in Ru(EtCp)2, bonded to H, 2 C and Ru, and to Ir of the surface; its own record has a doubt; its sort is unchecked against measurements", "r²SCAN": 284.89, "RPBE": 284.97, "PBEsol": 285.04}], "agreement": {"margin": 0.1, "all methods": {"on_each_member's_sign": {"agree": 2, "disagree": 0}, "on_each_pair's_order": {"agree": 1, "disagree": 0}}, "RPBE against r²SCAN": {"on_each_member's_sign": {"agree": 2, "disagree": 0}, "on_each_pair's_order": {"agree": 1, "disagree": 0}, "mean_difference": 0.065, "mean_absolute_difference_as_percent_of_the_mean_size": 0.0, "mean_absolute_difference_in_changes_between_members_as_percent_of_their_mean_size": 6.8}, "PBEsol against r²SCAN": {"on_each_member's_sign": {"agree": 2, "disagree": 0}, "on_each_pair's_order": {"agree": 1, "disagree": 0}, "mean_difference": 0.13, "mean_absolute_difference_as_percent_of_the_mean_size": 0.0, "mean_absolute_difference_in_changes_between_members_as_percent_of_their_mean_size": 9.1}}}, {"quantity": "shift from free Ru(EtCp)2's C bonded to H, 2 C and Ru, in eV", "methods_and_checks": ["Plane-wave PAW DFT in VASP 6.6.1, as the difference of total energies with and without a core hole, corrected on a surface for the hole's periodic images. Each functional takes the same structure, which r²SCAN+rVV10 in our DFT code relaxed, mostly from a learned potential's proposal. Each element's binding energies are tied to one measured line, so the functionals' agreement on their size shows little, and it's their changes between members that test them. The runs have a frozen core, and on our test molecules r²SCAN's 2p shifts of Al, Si, P and S were on average 6 to 7% larger than all-electron PySCF's, by up to 0.6 eV, and some metals' were off by as large a share or more. A small shift whose initial- and final-state parts nearly cancel can be off by a larger one. A member with unlike atoms of an element gives the sort that its note names. Unless the quantity names an element, that atom can be of another element from one member to the next, as the one that binds comes first. Outside metals each face has its own zero, its vacuum level, so a change of binding energy between faces includes that of their potentials, and spectra wouldn't show it as it stands. Members can differ in their site and coverage, and their own records have the known errors."], "members": [{"member": "Ru(0001), with a quarter layer of O in hcp hollows (2×2)", "note": "1s of C in Ru(EtCp)2, bonded to H, 2 C and Ru, and to Ru of the surface; counted from free Ru(EtCp)2's C bonded to H, 2 C and Ru (the one at 289.87 eV in r²SCAN, 1.43, 1.43 and 2.18 Å from its heavy neighbours); its sort is unchecked against measurements", "r²SCAN": -0.21, "RPBE": -0.28, "PBEsol": -0.14}, {"member": "Ir(111), with a quarter layer of O in fcc hollows (2×2)", "note": "1s of C in Ru(EtCp)2, bonded to H, 2 C and Ru, and to Ir of the surface; counted from free Ru(EtCp)2's C bonded to H, 2 C and Ru (the one at 289.87 eV in r²SCAN, 1.43, 1.43 and 2.18 Å from its heavy neighbours); its own record has a doubt; its sort is unchecked against measurements", "r²SCAN": 0.73, "RPBE": 0.63, "PBEsol": 0.77}], "agreement": {"margin": 0.1, "all methods": {"on_each_member's_sign": {"agree": 2, "disagree": 0}, "on_each_pair's_order": {"agree": 1, "disagree": 0}}, "RPBE against r²SCAN": {"on_each_member's_sign": {"agree": 2, "disagree": 0}, "on_each_pair's_order": {"agree": 1, "disagree": 0}, "mean_difference": -0.085, "mean_absolute_difference_as_percent_of_the_mean_size": 18.1, "mean_absolute_difference_in_changes_between_members_as_percent_of_their_mean_size": 3.2}, "PBEsol against r²SCAN": {"on_each_member's_sign": {"agree": 2, "disagree": 0}, "on_each_pair's_order": {"agree": 1, "disagree": 0}, "mean_difference": 0.055, "mean_absolute_difference_as_percent_of_the_mean_size": 11.7, "mean_absolute_difference_in_changes_between_members_as_percent_of_their_mean_size": 3.2}}}, {"quantity": "shift from free Ru(EtCp)2's C bonded to 3 C and Ru, in eV", "methods_and_checks": ["Plane-wave PAW DFT in VASP 6.6.1, as the difference of total energies with and without a core hole, corrected on a surface for the hole's periodic images. Each functional takes the same structure, which r²SCAN+rVV10 in our DFT code relaxed, mostly from a learned potential's proposal. Each element's binding energies are tied to one measured line, so the functionals' agreement on their size shows little, and it's their changes between members that test them. The runs have a frozen core, and on our test molecules r²SCAN's 2p shifts of Al, Si, P and S were on average 6 to 7% larger than all-electron PySCF's, by up to 0.6 eV, and some metals' were off by as large a share or more. A small shift whose initial- and final-state parts nearly cancel can be off by a larger one. A member with unlike atoms of an element gives the sort that its note names. Unless the quantity names an element, that atom can be of another element from one member to the next, as the one that binds comes first. Outside metals each face has its own zero, its vacuum level, so a change of binding energy between faces includes that of their potentials, and spectra wouldn't show it as it stands. Members can differ in their site and coverage, and their own records have the known errors."], "members": [{"member": "Ru(0001), with a quarter layer of O in hcp hollows (2×2)", "note": "1s of C in Ru(EtCp)2, bonded to 3 C and Ru; counted from free Ru(EtCp)2's C bonded to 3 C and Ru; its own record has a doubt; its sort is unchecked against measurements. With a hole in every cell the work function is under 2 eV, so the species probably draws too many electrons.", "r²SCAN": 0.0, "RPBE": -0.08, "PBEsol": 0.01}, {"member": "Ir(111), with a quarter layer of O in fcc hollows (2×2)", "note": "1s of C in Ru(EtCp)2, bonded to 3 C and Ru; counted from free Ru(EtCp)2's C bonded to 3 C and Ru; its own record has a doubt; its sort is unchecked against measurements. With a hole in every cell the work function is under 2 eV, so the species probably draws too many electrons.", "r²SCAN": 0.72, "RPBE": 0.61, "PBEsol": 0.69}], "agreement": {"margin": 0.1, "all methods": {"on_each_member's_sign": {"agree": 1, "disagree": 0, "too_close_to_tell": 1}, "on_each_pair's_order": {"agree": 1, "disagree": 0}}, "RPBE against r²SCAN": {"on_each_member's_sign": {"agree": 1, "disagree": 0, "too_close_to_tell": 1}, "on_each_pair's_order": {"agree": 1, "disagree": 0}, "mean_difference": -0.095, "mean_absolute_difference_as_percent_of_the_mean_size": 26.4, "mean_absolute_difference_in_changes_between_members_as_percent_of_their_mean_size": 4.2}, "PBEsol against r²SCAN": {"on_each_member's_sign": {"agree": 1, "disagree": 0, "too_close_to_tell": 1}, "on_each_pair's_order": {"agree": 1, "disagree": 0}, "mean_difference": -0.01, "mean_absolute_difference_as_percent_of_the_mean_size": 5.6, "mean_absolute_difference_in_changes_between_members_as_percent_of_their_mean_size": 5.6}}}, {"quantity": "shift from free Ru(EtCp)2's C bonded to 3 H and C, in eV", "methods_and_checks": ["Plane-wave PAW DFT in VASP 6.6.1, as the difference of total energies with and without a core hole, corrected on a surface for the hole's periodic images. Each functional takes the same structure, which r²SCAN+rVV10 in our DFT code relaxed, mostly from a learned potential's proposal. Each element's binding energies are tied to one measured line, so the functionals' agreement on their size shows little, and it's their changes between members that test them. The runs have a frozen core, and on our test molecules r²SCAN's 2p shifts of Al, Si, P and S were on average 6 to 7% larger than all-electron PySCF's, by up to 0.6 eV, and some metals' were off by as large a share or more. A small shift whose initial- and final-state parts nearly cancel can be off by a larger one. A member with unlike atoms of an element gives the sort that its note names. Unless the quantity names an element, that atom can be of another element from one member to the next, as the one that binds comes first. Outside metals each face has its own zero, its vacuum level, so a change of binding energy between faces includes that of their potentials, and spectra wouldn't show it as it stands. Members can differ in their site and coverage, and their own records have the known errors."], "members": [{"member": "Ru(0001), with a quarter layer of O in hcp hollows (2×2)", "note": "1s of C in Ru(EtCp)2, bonded to 3 H and C; counted from free Ru(EtCp)2's C bonded to 3 H and C; its own record has a doubt; its sort is unchecked against measurements. With a hole in every cell the work function is under 2 eV, so the species probably draws too many electrons.", "r²SCAN": -0.2, "RPBE": -0.25, "PBEsol": -0.19}, {"member": "Ir(111), with a quarter layer of O in fcc hollows (2×2)", "note": "1s of C in Ru(EtCp)2, bonded to 3 H and C; the mean of 1 at 0.00 and 1 at 0.79 in r²SCAN; counted from free Ru(EtCp)2's C bonded to 3 H and C; its own record has a doubt; its sort is unchecked against measurements. With a hole in every cell the work function is under 2 eV, so the species probably draws too many electrons.", "r²SCAN": 0.39, "RPBE": 0.34, "PBEsol": 0.39}], "agreement": {"margin": 0.1, "all methods": {"on_each_member's_sign": {"agree": 2, "disagree": 0}, "on_each_pair's_order": {"agree": 1, "disagree": 0}}, "RPBE against r²SCAN": {"on_each_member's_sign": {"agree": 2, "disagree": 0}, "on_each_pair's_order": {"agree": 1, "disagree": 0}, "mean_difference": -0.05, "mean_absolute_difference_as_percent_of_the_mean_size": 16.9, "mean_absolute_difference_in_changes_between_members_as_percent_of_their_mean_size": 0.0}, "PBEsol against r²SCAN": {"on_each_member's_sign": {"agree": 2, "disagree": 0}, "on_each_pair's_order": {"agree": 1, "disagree": 0}, "mean_difference": 0.005, "mean_absolute_difference_as_percent_of_the_mean_size": 1.7, "mean_absolute_difference_in_changes_between_members_as_percent_of_their_mean_size": 1.7}}}, {"quantity": "shift from free Ru(EtCp)2's C bonded to 2 H and 2 C, in eV", "methods_and_checks": ["Plane-wave PAW DFT in VASP 6.6.1, as the difference of total energies with and without a core hole, corrected on a surface for the hole's periodic images. Each functional takes the same structure, which r²SCAN+rVV10 in our DFT code relaxed, mostly from a learned potential's proposal. Each element's binding energies are tied to one measured line, so the functionals' agreement on their size shows little, and it's their changes between members that test them. The runs have a frozen core, and on our test molecules r²SCAN's 2p shifts of Al, Si, P and S were on average 6 to 7% larger than all-electron PySCF's, by up to 0.6 eV, and some metals' were off by as large a share or more. A small shift whose initial- and final-state parts nearly cancel can be off by a larger one. A member with unlike atoms of an element gives the sort that its note names. Unless the quantity names an element, that atom can be of another element from one member to the next, as the one that binds comes first. Outside metals each face has its own zero, its vacuum level, so a change of binding energy between faces includes that of their potentials, and spectra wouldn't show it as it stands. Members can differ in their site and coverage, and their own records have the known errors."], "members": [{"member": "Ru(0001), with a quarter layer of O in hcp hollows (2×2)", "note": "1s of C in Ru(EtCp)2, bonded to 2 H and 2 C; counted from free Ru(EtCp)2's C bonded to 2 H and 2 C; its sort is unchecked against measurements", "r²SCAN": -0.31, "RPBE": -0.39, "PBEsol": -0.31}, {"member": "Ir(111), with a quarter layer of O in fcc hollows (2×2)", "note": "1s of C in Ru(EtCp)2, bonded to 2 H and 2 C; the mean of 1 at 0.01 and 1 at 1.12 in r²SCAN; counted from free Ru(EtCp)2's C bonded to 2 H and 2 C; its own record has a doubt; its sort is unchecked against measurements. With a hole in every cell the work function is under 2 eV, so the species probably draws too many electrons.", "r²SCAN": 0.56, "RPBE": 0.47, "PBEsol": 0.54}], "agreement": {"margin": 0.1, "all methods": {"on_each_member's_sign": {"agree": 2, "disagree": 0}, "on_each_pair's_order": {"agree": 1, "disagree": 0}}, "RPBE against r²SCAN": {"on_each_member's_sign": {"agree": 2, "disagree": 0}, "on_each_pair's_order": {"agree": 1, "disagree": 0}, "mean_difference": -0.085, "mean_absolute_difference_as_percent_of_the_mean_size": 19.5, "mean_absolute_difference_in_changes_between_members_as_percent_of_their_mean_size": 1.1}, "PBEsol against r²SCAN": {"on_each_member's_sign": {"agree": 2, "disagree": 0}, "on_each_pair's_order": {"agree": 1, "disagree": 0}, "mean_difference": -0.01, "mean_absolute_difference_as_percent_of_the_mean_size": 2.3, "mean_absolute_difference_in_changes_between_members_as_percent_of_their_mean_size": 2.3}}}, {"quantity": "shift from the substrate's own line, of a surface atom that the species has changed, in eV", "methods_and_checks": ["Plane-wave PAW DFT in VASP 6.6.1, as the difference of total energies with and without a core hole, corrected on a surface for the hole's periodic images. Each functional takes the same structure, which r²SCAN+rVV10 in our DFT code relaxed, mostly from a learned potential's proposal. Each element's binding energies are tied to one measured line, so the functionals' agreement on their size shows little, and it's their changes between members that test them. The runs have a frozen core, and on our test molecules r²SCAN's 2p shifts of Al, Si, P and S were on average 6 to 7% larger than all-electron PySCF's, by up to 0.6 eV, and some metals' were off by as large a share or more. A small shift whose initial- and final-state parts nearly cancel can be off by a larger one. A member with unlike atoms of an element gives the sort that its note names. Unless the quantity names an element, that atom can be of another element from one member to the next, as the one that binds comes first. Outside metals each face has its own zero, its vacuum level, so a change of binding energy between faces includes that of their potentials, and spectra wouldn't show it as it stands. Members can differ in their site and coverage, and their own records have the known errors."], "members": [{"member": "Ru(0001), with a quarter layer of O in hcp hollows (2×2)", "note": "3d5/2 of surface Ru bonded to H and 9 Ru, and to C of the species; its sort is unchecked against measurements", "r²SCAN": -0.39, "RPBE": -0.36, "PBEsol": -0.34}, {"member": "Ir(111), with a quarter layer of O in fcc hollows (2×2)", "note": "4f7/2 of surface Ir bonded to 9 Ir, and to C of the species; its own record has a doubt; its sort is unchecked against measurements", "r²SCAN": -0.33, "RPBE": -0.32, "PBEsol": -0.32}], "agreement": {"margin": 0.1, "all methods": {"on_each_member's_sign": {"agree": 2, "disagree": 0}, "on_each_pair's_order": {"agree": 0, "disagree": 0, "too_close_to_tell": 1}}, "RPBE against r²SCAN": {"on_each_member's_sign": {"agree": 2, "disagree": 0}, "on_each_pair's_order": {"agree": 0, "disagree": 0, "too_close_to_tell": 1}, "mean_difference": 0.02, "mean_absolute_difference_as_percent_of_the_mean_size": 5.6, "mean_absolute_difference_in_changes_between_members_as_percent_of_their_mean_size": null}, "PBEsol against r²SCAN": {"on_each_member's_sign": {"agree": 2, "disagree": 0}, "on_each_pair's_order": {"agree": 0, "disagree": 0, "too_close_to_tell": 1}, "mean_difference": 0.03, "mean_absolute_difference_as_percent_of_the_mean_size": 8.3, "mean_absolute_difference_in_changes_between_members_as_percent_of_their_mean_size": null}}}]}